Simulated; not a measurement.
{"formula": "Nb2GaC", "space_group": "P6_3/mmc", "property": "vacancy", "of": {"defect": "C vacancy", "charge": 0}, "method": {"name": "r²SCAN supercell, relaxed in a fixed cell", "program": "dft", "known_error": "In 25 pure metals the vacancy's energy was 0.3 eV from the measured one on average and up to 1.1 eV off; no alloy or metallic compound was checked, and of magnetic compounds only two oxides, whose O vacancies were 0.3 and 0.9 eV too high."}, "notes": ["It is in a supercell of 72 atoms that repeats every 9.4 Å.", "In the compound the chemical potential of C is at most its element's, and wherever it is lower, the vacancy costs less by as much."], "values": {"formation_energy_with_its_atom_put_in_its_element_eV": 2.35, "the_same_with_no_atom_moved_eV": 2.44, "element_as": "graphite (space group P6_3/mmc)", "change_of_net_moment_muB": 0.0}, "structure": {"cell": {"a": 3.139, "c": 13.551}, "sites": [["Nb", "4f", "1/3", "2/3", 0.59], ["Ga", "2c", "1/3", "2/3", 0.25], ["C", "2a", 0, 0, 0]], "relaxed_in": "r²SCAN", "starting_structure": "a calculated one from the Materials Project"}, "ground_state": {"method": "r²SCAN", "program": "dft", "energy_above_hull_meV_per_atom": 0, "magnetic_order": "none"}, "notes_on_the_results": {"notes": ["Relaxing moves the nearest atoms: 6 Nb by 0.01 Å inwards on average.", "A learned potential (PET-OMat) gave DFT its first guess, and found no other low minimum by pushing the atoms around this vacancy."]}, "run_times": {"this_property": ["The learned potential PET-OMat, relaxations of a supercell with a vacancy (71 atoms, 1 defect position): 25 s on 16 vCPUs (AMD EPYC).", "r²SCAN relaxation in a fixed cell, 2 runs (18 k-points, 4 steps): 93 s (71 atoms) and 2.2 min (72 atoms) on 16 vCPUs (AMD EPYC).", "r²SCAN single point, 4 runs (71 atoms): from 15 s (18 k-points) to 3.9 min (180 k-points) on 16 vCPUs, summing to 8.0 min.", "r²SCAN single point, 2 runs (8 atoms): 10 s (162 k-points) and 32 s (1,620 k-points) on 4 vCPUs (Intel Xeon).", "Together these used 3.3 vCPU-hours.", "Its runs, timed or not, include those on the perfect crystal, but not any shared ones behind its element's energy."]}}